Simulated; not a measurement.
{"formula": "C12H26Br2N2O2", "space_group": "P-1", "property": "band gap under pressure", "method": {"name": "r²SCAN+rVV10, from cells of slightly less and more volume with the shape and atoms relaxed, at 0 K", "program": "dft", "known_error": "In our tests of r²SCAN on nine mostly stiff crystals without moments, the gap's dE/d ln V was on average 1.0 eV from the measured one and its dE/dP 7 meV per GPa, though a soft crystal's error per GPa can be many times that."}, "notes": ["Its molecules, chains or layers are only weakly bound to one another, so the modulus, and any slope per GPa, is rough.", "The remaining notes are on the crystal's structure and ground state.", "In a crystal of molecules, the gap in r²SCAN+rVV10 was typically 35 to 45% narrower than by G₀W₀ in our tests."], "structure": {"cell": {"a": 5.937, "b": 7.132, "c": 10.068, "alpha": 105.3, "beta": 96.67, "gamma": 108.89}, "sites": [["C", "2i", 0.0139, 0.0318, 0.4344], ["C", "2i", 0.1356, 0.9102, 0.8438], ["C", "2i", 0.1158, 0.7599, 0.7004], ["C", "2i", 0.1815, 0.7924, 0.9462], ["C", "2i", 0.2935, 0.6375, 0.8702], ["C", "2i", 0.3118, 0.6718, 0.727], ["H", "2i", 0.0333, 0.1051, 0.6586], ["H", "2i", -0.0097, 0.2942, 0.0314], ["H", "2i", 0.0624, 0.3681, 0.3378], ["H", "2i", 0.027, 0.0512, 0.1491], ["H", "2i", 0.141, 0.7489, 0.4944], ["H", "2i", 0.1719, 0.4762, 0.8507], ["H", "2i", 0.1999, 0.1373, 0.4448], ["H", "2i", 0.2909, 0.0564, 0.8641], ["H", "2i", 0.2996, 0.9, 0.0471], ["H", "2i", 0.3318, 0.9722, 0.6163], ["H", "2i", 0.3951, 0.4347, 0.6337], ["H", "2i", 0.4705, 0.6588, 0.93], ["H", "2i", 0.4907, 0.7922, 0.7361], ["O", "2i", 0.2699, 0.4909, 0.612], ["N", "2i", 0.1545, 0.8595, 0.588], ["Br", "2i", 0.3594, 0.7216, 0.2933]], "relaxed_in": "r²SCAN+rVV10", "starting_structure": "a measured one from the Crystallography Open Database"}, "values": {"gap_slope_with_pressure_meV_per_GPa": 215, "gap_slope_with_log_volume_eV": -2.37, "least_direct_gap_slope_with_log_volume_eV": -2.37, "hydrostatic_bulk_modulus_GPa": 11.0}, "ground_state": {"method": "r²SCAN+rVV10", "program": "dft", "energy_above_hull_meV_per_atom": 114, "band_gap_eV": 5.49, "magnetic_order": "none"}, "notes_on_the_results": {"notes": ["With 2% less and more volume (steps of 0.02 in ln V), and the shape and atoms relaxed, the pressure changes by +0.23 and −0.21 GPa, which is a bulk modulus of 11.0 GPa. Each 1% of volume changes a by 0.57%, b by −0.06% and c by 0.41%, and the angles too.", "The r²SCAN+rVV10 gap changes by +49 meV when squeezed and by −45 meV when stretched, so dE/d ln V is −2.37 eV and dE/dP is 214.9 meV per GPa.", "The gap stays direct, so the least direct gap has nearly the same slope."]}, "run_times": {"this_property": ["r²SCAN+rVV10 relaxation in a fixed cell, 11 runs (44 atoms, 120 k-points): from 13 s (1 step) to 50 s (5 steps) on 16 vCPUs, summing to 6.3 min.", "r²SCAN+rVV10 single point with band energies, 3 runs (44 atoms, 24 k-points, bands at 77 k-points): 8 to 12 s each on 16 vCPUs, summing to 29 s.", "Together these used 1.8 vCPU-hours."]}}